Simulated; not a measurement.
{"reaction": "InF3(NH2Me) → InF3 + MeNH2", "what": "Loss of NH2Me from trifluoro(methylamine)indium as a neutral molecule, in the gas", "ligands": {"NH2Me": "methylamine"}, "about": "Each species is calculated as one uncharged molecule in vacuum, in its lowest form found, whatever its form in a real solid, liquid or vapour. Molecules are chosen to fill series, and some have never been made.", "series": ["Loss of NH2Me from MF3(NH2Me) as a neutral molecule, in the gas", "Loss of L from InF3L as a neutral molecule, in the gas", "Loss of NH2Me from In(NH2Me)Z3 as a neutral molecule, in the gas"], "method": {"program": "The DFT code, in Gaussian basis sets, with all electrons and scalar relativity (X2C).", "structures": "Shapes, conformers and spins were searched with the learned potential OrbMol-v2. The lowest few of each spin were then relaxed in PBE0-D3(BJ), which also gave the harmonic vibrations. That used x2c-TZVPPall on C and H, and the energies' basis on other atoms.", "energies": "Single points on those structures, each with a search for lower electronic states, in x2c-TZVPPall (quadruple zeta from K on) with added diffuse functions, and with no counterpoise correction. Open shells are unrestricted, and so is a singlet where that lowers it. Each species has the spin that is lowest in ωB97M-V, which is the main method. ωB97M(2) is a double hybrid.", "CCSD(T)": "On restricted Hartree–Fock orbitals, in x2c-TZVPPall, plus MP2's change on going to x2c-QZVPPall with added diffuse functions. Hf to Hg instead have cc-pwCVTZ-PP and cc-pwCVQZ-PP, with core potentials. The valence is correlated, with any shells just under it, and the rest is frozen. It isn't extrapolated to a complete basis.", "thermal_terms": "An ideal gas at 1 bar, of rigid rotors with PBE0-D3(BJ)'s unscaled harmonic vibrations. The entropy of modes under about 100 cm⁻¹ is damped by Grimme's formula. Only one conformer counts, so entropies and free energies of floppy molecules are rough. All the methods share these terms, and the spin–orbit shift.", "charges_and_bond_orders": "Intrinsic charges and spin populations come from the DFT code's own form of intrinsic atomic orbitals, and bond orders are Wiberg–Mayer indices in similar orbitals.", "spin_orbit_coupling": "Its shift is that of self-consistent two-component PBE0, in a triple-zeta basis with spin–orbit core potentials on heavy atoms. A light degenerate radical has its first-order lowering instead, and a free F, Cl or Br atom has its hydride's shift plus that lowering (an atom's from the DFT code's built-in PBE atom)."}, "check_against_measurements": "On 25 measured binding enthalpies of neutral ligands (mostly CO on transition metals, and amines and ethers on group 13), ωB97M-V is off by a mean of 13 kJ/mol (12%), and misses the marks that were set beforehand. Its changes between like molecules are 52% off, and 23 of the 27 clear ones have the right sign. The other methods' mean errors are PBE0-D3(BJ) 14% (a miss), r²SCAN-D4 17% (a miss), ωB97M(2) 27% (a miss), CCSD(T) 9.9% on 18. CCSD(T)'s leaves out 2 cases with a free Cu atom or opposed spins, withheld by a rule made after this check showed that such values can be far off.", "check_of_the_search": "Of 139 random reactions that were searched again, with 2.5 times the effort and other random starts, 0 of 263 species and 2 of 32 saddles came out over 4 kJ/mol lower. The largest fall in a barrier was 41 kJ/mol (13%). The reaction enthalpies moved by a mean of 0.1 kJ/mol (0.04%). That leaves out 1 whose repeat hadn't ended.", "products_less_reactants": {"enthalpy_at_298_K_kJ_per_mol": {"ωB97M-V": 150.7, "PBE0-D3(BJ)": 148.6, "r²SCAN-D4": 151.6, "ωB97M(2)": 152.9, "CCSD(T)": 153.9}, "agreement": "The 5 values agree on its sign. They span 5 kJ/mol, or 4% of ωB97M-V's.", "its_parts_kJ_per_mol": {"ωB97M-V electronic energy": 159.6, "spin–orbit shift": 0.0, "PBE0-D3(BJ) zero-point energy": -9.0, "heating to 298 K": 0.1}, "PBE0-D3(BJ)_entropy_at_298_K_J_per_mol_K": 138, "ωB97M-V_Gibbs_energy_at_1_bar_kJ_per_mol": {"298 K": 109, "500 K": 79, "700 K": 49}, "D3(BJ)_dispersion's_part_of_PBE0's_value_kJ_per_mol": 8.4}, "the_broken_bond_in_PBE0-D3(BJ)": {"ligand": "NH2Me", "distances_Å": {"In–N": 2.256}, "bond_order": 0.4, "relaxed_force_constant_N_per_m": 116, "ligand's_intrinsic_charge_e": 0.27, "ligand's_Bader_charge_e": 0.18, "electronic_energy_to_part_the_unrelaxed_fragments_kJ_per_mol": 173, "their_relaxation_afterwards_kJ_per_mol": {"the rest": -14, "the ligand": -2}}, "ceilings_on_the_rate": {"method": "A rough ceiling, as no path was searched: the equilibrium constant, times the rate at which the two products would rejoin if every collision of hard spheres 5 Å across did so, and at most kT/h. A barrier to rejoining, a change of spin or the need to line up makes the real rate lower, perhaps by powers of ten. It's the forward rate alone, in the high-pressure limit, so a small molecule at a reactor's pressure can be far slower, and a surface far faster. The rates aren't checked against measurements, and an error of 10 kJ/mol changes one 8-fold at 300 °C. The methods share their entropies, whose error can be tenfold too, and isn't in the spread.", "200 °C": {"log10_of_the_rate_per_s": {"ωB97M-V": 0.7, "PBE0-D3(BJ)": 0.9, "r²SCAN-D4": 0.6, "ωB97M(2)": 0.4, "CCSD(T)": 0.3}, "spread_across_methods_in_powers_of_ten": 0.6, "in_ωB97M-V": {"set_by": "the products' parting", "ΔH_kJ_per_mol": 149, "log10_of_the_prefactor_of_exp(−ΔH/RT)_per_s": 17.1}}, "300 °C": {"log10_of_the_rate_per_s": {"ωB97M-V": 3.6, "PBE0-D3(BJ)": 3.8, "r²SCAN-D4": 3.5, "ωB97M(2)": 3.4, "CCSD(T)": 3.3}, "spread_across_methods_in_powers_of_ten": 0.5, "in_ωB97M-V": {"set_by": "the products' parting", "ΔH_kJ_per_mol": 147, "log10_of_the_prefactor_of_exp(−ΔH/RT)_per_s": 17.0}}, "400 °C": {"log10_of_the_rate_per_s": {"ωB97M-V": 5.7, "PBE0-D3(BJ)": 5.8, "r²SCAN-D4": 5.6, "ωB97M(2)": 5.5, "CCSD(T)": 5.4}, "spread_across_methods_in_powers_of_ten": 0.4, "in_ωB97M-V": {"set_by": "the products' parting", "ΔH_kJ_per_mol": 146, "log10_of_the_prefactor_of_exp(−ΔH/RT)_per_s": 17.0}}}, "species": [{"species": "InF3(NH2Me)", "name": "trifluoro(methylamine)indium", "formula": "CH5F3InN", "spin": "singlet", "starts_relaxed": {"by the learned potential": 32, "by DFT, until clearly higher": 3}, "in_PBE0-D3(BJ)": {"bonds_to_the_centre": [{"ligand": "F", "count": 3, "distances_Å": {"In–F": 1.95}, "bond_order": 0.6, "relaxed_force_constant_N_per_m": 315, "ligand's_intrinsic_charge_e": -0.62}, {"ligand": "NH2Me", "count": 1, "distances_Å": {"In–N": 2.256}, "bond_order": 0.4, "relaxed_force_constant_N_per_m": 116, "ligand's_intrinsic_charge_e": 0.27}], "angles_degrees": {"F–In–F": [118], "F–In–N": [97, 98, 99]}, "centre's_charge_e": {"intrinsic": 1.6, "Bader": 2.04}, "dipole_moment_D": 6.44, "highest_filled_level_eV": -9.84, "orbital_gap_eV": 8.08, "zero_point_energy_kJ_per_mol": 191.2, "entropy_at_298_K_J_per_mol_K": 411, "strongest_harmonic_infrared_bands_[cm⁻¹,km/mol]": [[150, 78], [592, 157], [617, 82], [1035, 56], [1048, 65]], "atoms_Å": "In 0.000 0.000 0.000; F -1.391 -0.657 -1.198; F 1.862 -0.331 -0.476; F -0.401 1.574 1.077; C -0.726 -1.121 2.876; N -0.180 -1.591 1.589; H -0.755 -1.920 3.617; H -0.115 -0.300 3.244; H -1.732 -0.739 2.716; H 0.747 -1.986 1.716; H -0.760 -2.330 1.205"}}, {"species": "InF3", "name": "indium trifluoride", "formula": "F3In", "spin": "singlet", "starts_relaxed": {"by the learned potential": 16, "by DFT, until clearly higher": 3}, "in_PBE0-D3(BJ)": {"bonds_to_the_centre": [{"ligand": "F", "count": 3, "distances_Å": {"In–F": 1.919}, "bond_order": 0.68, "relaxed_force_constant_N_per_m": 374, "ligand's_intrinsic_charge_e": -0.58}], "angles_degrees": {"F–In–F": [120]}, "centre's_charge_e": {"intrinsic": 1.74, "Bader": 2.08}, "dipole_moment_D": 0.02, "highest_filled_level_eV": -11.18, "orbital_gap_eV": 7.74, "zero_point_energy_kJ_per_mol": 13.5, "entropy_at_298_K_J_per_mol_K": 309, "strongest_harmonic_infrared_bands_[cm⁻¹,km/mol]": [[123, 62], [143, 54], [636, 203]], "atoms_Å": "In 0.000 0.000 0.000; F 0.510 -1.172 -1.431; F -0.026 1.899 -0.272; F -0.483 -0.725 1.710"}}, {"species": "MeNH2", "name": "methylamine", "formula": "CH5N", "smiles": "CN", "spin": "singlet"}], "run_times": ["search over shapes, conformers and spins, with the learned potential OrbMol-v2, 3 runs (4 to 11 atoms): 12 to 49 s each on 4 vCPUs (AMD EPYC, Intel Xeon).", "PBE0-D3(BJ) relaxations and vibrations, in the DFT code, 3 runs (4 to 11 atoms): 18 to 297 s each on 4 vCPUs (AMD EPYC).", "single points in four functionals, with PBE0's charges and bond orders, in the DFT code, 3 runs (4 to 11 atoms): 11 to 109 s each on 4 vCPUs (AMD EPYC).", "PBE0 single points without and with spin–orbit coupling, in the DFT code, 3 runs (4 to 11 atoms): 3 to 13 s each on 4 vCPUs (AMD EPYC).", "CCSD(T) in a triple-zeta basis, and MP2 in a quadruple-zeta one, in the DFT code (11 atoms): 77 s on 16 vCPUs (AMD EPYC).", "CCSD(T) in a triple-zeta basis, and MP2 in a quadruple-zeta one, in the DFT code (4 atoms): 13 s on 8 vCPUs (AMD EPYC).", "CCSD(T) in a triple-zeta basis, and MP2 in a quadruple-zeta one, in the DFT code (7 atoms): 5 s on 4 vCPUs (AMD EPYC).", "PBE0-D3(BJ) single points of the two unrelaxed fragments, in the DFT code (4 atoms): 9 s on 4 vCPUs (AMD EPYC)."]}